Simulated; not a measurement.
{"formula": "Rb2TiBr6", "space_group": "Fm-3m", "property": "surface energy and band edges", "of": {"face": "(1 1 0)", "termination": "2 Br, with Rb2TiBr2 at 1.78 Å beneath it as cut"}, "method": {"name": "r²SCAN+rVV10 on a slab, with HSE06 for the band edges that are marked so", "program": "dft", "known_error": "In our tests on ten faces, ionisation energies were on average 0.4 eV off in HSE06 and 0.8 in r²SCAN, and up to 1.1 and 1.7 too low (MgO), and seven faces' affinities 0.3 and 0.4 eV off on average, and up to 0.9 and 1.2; the surface energy is untested."}, "notes": ["The cut parts a slightly buckled plane of atoms, and a face that ends in the whole plane can have very different values.", "The cut breaks 15.7 Rb–Br (3.68 Å) bonds per nm², for the two new faces together.", "The slab is bare and stoichiometric. A learned potential (PET-OMat) chose its cut and starting positions, from which r²SCAN+rVV10 relaxed it, with its middle held. A reconstruction may have been missed.", "The remaining notes are on the crystal's structure and ground state.", "The gap of a halide in r²SCAN+rVV10 is typically 25 to 35% too narrow, by our tests."], "structure": {"cell": {"a": 10.394}, "sites": [["Rb", "8c", 0.25, 0.25, 0.25], ["Ti", "4a", 0, 0, 0], ["Br", "24e", 0.2416, 0, 0]], "relaxed_in": "r²SCAN+rVV10", "starting_structure": "a calculated one from the Materials Cloud three-dimensional crystals database, as copied in the data set Massive Atomic Diversity", "slab": {"atoms": 45, "thickness_A": 18.4, "surface_cell": {"a": 7.35, "b": 10.39, "gamma": 90.0}}}, "values": {"surface_energy_J_per_m2": 0.2, "ionisation_energy_eV": 6.7, "electron_affinity_eV": 5.01, "ionisation_energy_hse06_eV": 7.17, "electron_affinity_hse06_eV": 4.56, "gap_at_face_eV": 1.69, "tensile_surface_stress_averaged_over_directions_N_per_m": 0.0, "outer_atoms_move_out_from_slab_middle_A": {"Br": -0.02}}, "ground_state": {"method": "r²SCAN+rVV10", "program": "dft", "energy_above_hull_meV_per_atom": 0, "magnetic_order": "none"}, "run_times": {"this_property": ["The learned potential PET-OMat, first guess at the structure, which DFT may not use (9 atoms): 9 s on 4 vCPUs (AMD EPYC).", "The learned potential PET-OMat, screening and relaxations of candidate slabs, 3 runs (at most 128 atoms): from 42 s (1 face) to 4.6 min (7 faces) on 16 vCPUs, summing to 6.4 min.", "r²SCAN+rVV10 relaxation in a fixed cell, 6 runs (cell with vacuum): from 12 s (36 atoms, 9 k-points, 2 steps) to 37 s (72 atoms, 3 k-points, 4 steps) on 16 vCPUs (AMD EPYC), summing to 2.3 min.", "r²SCAN+rVV10 single point, 6 runs: from 8 s (9 atoms, 36 k-points) to 32 s (27 atoms, 6 k-points, cell with vacuum) on 4 vCPUs (AMD EPYC), summing to 1.9 min.", "r²SCAN+rVV10 single point, 6 runs: from 7 s (9 atoms, 99 k-points) to 43 s (72 atoms, 9 k-points, cell with vacuum) on 16 vCPUs (AMD EPYC), summing to 1.9 min.", "r²SCAN+rVV10 single point with band energies, 3 runs (cell with vacuum): from 15 s (36 atoms, 9 k-points, bands at 7 k-points) to 84 s (72 atoms, 9 k-points, bands at 15 k-points) on 16 vCPUs (AMD EPYC), summing to 2.1 min.", "r²SCAN+rVV10 single point with band energies (9 atoms, 3×3×3 k-mesh, bands at 1 k-point): 9 s on 4 vCPUs (Intel Xeon).", "HSE06 single point with band energies (9 atoms, 3×3×3 k-mesh, bands at 1 k-point): 7 s on 16 vCPUs (AMD EPYC).", "HSE06 single point, 3 runs (cell with vacuum): from 22 s (27 atoms, 4 k-points) to 59 s (45 atoms, 2 k-points) on 16 vCPUs (AMD EPYC), summing to 2.2 min.", "Together these used 4.2 vCPU-hours.", "These runs were for 3 cuts of its faces together."]}}